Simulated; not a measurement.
{"formula": "Mg(VO)2(PO4)2", "space_group": "P2_1/c", "property": "altermagnetism and spin splitting", "method": {"name": "r²SCAN+U (U = 1 eV on V)", "program": "dft", "known_error": "Its classing of a given order agreed with a second analysis for all 137 antiferromagnets in our tests, so it is as sure as the calculated order and structure."}, "notes": ["The remaining notes are on the crystal's structure and ground state.", "r²SCAN+U can choose the wrong magnetic order, or give one to a crystal that really has none.", "A U can give moments to a compound with one d electron that really has none, as it does the metal SrVO₃, and VO₂, whose ions really pair."], "structure": {"cell": {"a": 6.326, "b": 7.325, "c": 7.367, "beta": 90.28}, "sites": [["Mg", "2a", 0, 0, 0], ["V", "4e", 0.2588, 0.2197, 0.6702], ["P", "4e", 0.2503, 0.6211, 0.8741], ["O", "4e", 0.0582, 0.7489, 0.382], ["O", "4e", 0.2208, 0.0051, 0.2073], ["O", "4e", 0.2318, 0.1621, 0.8857], ["O", "4e", 0.2621, 0.508, 0.0471], ["O", "4e", 0.4438, 0.744, 0.8542]], "relaxed_in": "r²SCAN+U (U = 1 eV on V)", "starting_structure": "a guess, made by putting other elements into another crystal's structure, and relaxing or resizing it with learned potentials"}, "values": {"is_altermagnet": false, "largest_spin_moment_within_a_sphere_μB": 0.73, "best_other_order_less_best_altermagnet_meV_per_magnetic_atom": -4.1}, "ground_state": {"method": "r²SCAN+U", "program": "dft", "energy_above_hull_meV_per_atom": 0, "magnetic_order": "antiferromagnetic"}, "notes_on_the_results": {"notes": ["In the calculated order, spins are parallel out to 3.71 Å, and opposed in all of the V–V pairs at 4.91 Å and in all at 5.06 Å. The real crystal's pattern can be another.", "It isn't an altermagnet, since an inversion takes one spin's atoms to the other's, which makes the two spins' bands the same at every k-point. Of the orders that were searched, the best altermagnet lies 4.1 meV per V higher. That compares the best order of each sort on the structure and k-points of the search's rougher runs, and so leaves out what each gains by relaxing."]}}